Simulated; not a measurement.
{"formula": "CaZr2F10", "space_group": "C2/c", "property": "refractive index and optical absorption", "method": {"name": "r²SCAN by independent particles, moved to HSE06's gap, without excitons, local fields, phonons or spin–orbit coupling", "program": "dft", "known_error": "In our tests on 54 crystals with direct gaps over 1.2 eV, it missed the refractive index measured below the gap by 3% on average, while Abbe numbers were about a quarter too high, and absorption near the edge was often only half the measured."}, "notes": ["The onsets rest on HSE06's gap, which is too narrow in such halides, and leave out excitons, which lower a real edge and so take back part of that error. In our tests on five, that gap lay from 1.5 eV under the measured edge of absorption to 0.3 above it.", "The remaining notes are on the crystal's structure and ground state.", "The gap of a halide in r²SCAN is typically 25 to 35% too narrow, by our tests."], "values": {"refractive_index_at_long_wavelengths": 1.5, "electronic_permittivity": 2.25, "refractive_index_at_589_nm": 1.51, "refractive_index_at_589_nm_by_polarisation": {"perpendicular to the bc plane": 1.5, "along c": 1.51, "along b": 1.52}, "birefringence_at_long_wavelengths": 0.02, "birefringence_at_589_nm": 0.021, "abbe_number": 79, "onset_of_direct_absorption_at_1_per_μm_eV": 8.63, "onset_above_band_gap_eV": 0.43, "onset_of_direct_absorption_at_10_per_μm_eV": 8.98, "direct_absorption_at_589_nm_per_μm": 0, "efficiency_of_an_ideal_solar_cell_0.5_μm_thick_by_direct_absorption_percent": 0.0}, "structure": {"cell": {"a": 5.582, "b": 15.822, "c": 8.809, "beta": 106.37}, "sites": [["Ca", "4e", 0, 0.0709, 0.25], ["Zr", "8f", 0.1821, 0.3508, 0.0742], ["F", "4e", 0, 0.3245, 0.25], ["F", "4e", 0, 0.8101, 0.25], ["F", "8f", 0.1206, 0.2167, 0.0673], ["F", "8f", 0.1529, 0.3654, 0.5786], ["F", "8f", 0.1883, 0.0656, 0.0546], ["F", "8f", 0.2389, 0.4551, 0.2064]], "relaxed_in": "r²SCAN", "starting_structure": "a guess, made by putting other elements into another crystal's structure, and relaxing or resizing it with learned potentials"}, "ground_state": {"method": "r²SCAN", "program": "dft", "energy_above_hull_meV_per_atom": 36, "magnetic_order": "none"}, "notes_on_the_results": {"notes": ["Every transition is moved up by 1.53 eV, which makes the least direct gap 8.20 eV, as in HSE06. That is also its band gap.", "The transition across r²SCAN's least direct gap, at Γ, is forbidden or nearly so: its Kane energy 2|p|²/m is under 0.01 eV. The first transition at that point whose mean Kane energy is 1 eV or more lies 1.00 eV higher.", "Direct absorption that is under 1 per μm, but can still matter in a thick piece, begins at the least direct gap of 8.20 eV.", "Some polarisation reaches 1 per μm at 8.35 eV, and at 8.70 eV all of them do, a spread of 0.35 eV. The first polarisation lies at 36° from c and the last at 47° from a, 84° apart. In between, the strongest absorption falls back to 1.5 per μm, at 8.44 eV.", "Up to 15 eV, the mean ε₂, smoothed by 0.1 eV, has peaks of 2.3 at 10.2 eV and 3.5 at 12.9 eV."]}, "run_times": {"this_property": ["HSE06 single point with band energies (26 atoms, 20 k-points, bands at 4 k-points): 28 s on 16 vCPUs (AMD EPYC).", "r²SCAN single point with independent-particle optics (26 atoms, 45 k-points, 225 bands, k·p interpolation between the k-points): 2.5 min on 4 vCPUs (AMD EPYC).", "r²SCAN single point with independent-particle optics (26 atoms, 45 k-points, 1 k-point for the optics, 89 empty bands): 41 s on 4 vCPUs (AMD EPYC).", "Together these used 20 vCPU-minutes."]}}